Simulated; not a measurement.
{"formula": "Sr2PtI", "space_group": "P2_1/m", "property": "band gap", "method": {"name": "HSE06, without phonons or spin–orbit coupling, but for the values that name the coupling", "program": "dft", "known_error": "In our tests HSE06 closed several narrow gaps, of up to 0.3 eV, and an optical one of 0.75 eV. A zero can also be false where the real crystal has a lower symmetry."}, "notes": ["The calculation keeps the crystal's symmetry, so it could miss a gap that needs orbitals or charges to order, or atoms to pair."], "caution": "The crystal's structure or ground state is in some doubt; see the notes after the results.", "values": {"band_gap_eV": 0.0, "band_gap_with_spin_orbit_eV": 0.0}, "structure": {"cell": {"a": 6.301, "b": 4.515, "c": 9.191, "beta": 100.4}, "sites": [["Sr", "2e", 0.1759, 0.25, 0.134], ["Sr", "2e", 0.3075, 0.25, 0.7357], ["Pt", "2e", 0.6489, 0.25, 0.04], ["I", "2e", 0.7668, 0.25, 0.5689]], "relaxed_in": "r²SCAN+rVV10", "starting_structure": "a guess, made by putting other elements into another crystal's structure, and relaxing or resizing it with learned potentials"}, "ground_state": {"method": "r²SCAN+rVV10", "program": "dft", "energy_above_hull_meV_per_atom": 0, "band_gap_eV": 0.0, "band_gap_with_spin_orbit_eV": 0.0, "magnetic_order": "none"}, "notes_on_the_results": {"notes": ["When HSE06 is made self-consistent with spin–orbit coupling, there is still no gap.", "The remaining notes are on the crystal's structure and ground state.", "Learned potentials relaxed some other structures of this formula and put them higher, and DFT didn't calculate them, so one may still be lower."]}, "run_times": {"this_property": ["HSE06 single point with band energies (8 atoms, 72 k-points, bands at 8 k-points): 60 s on 16 vCPUs (Intel Xeon).", "HSE06 single point (8 atoms, 72 k-points): 27 s on 16 vCPUs (Intel Xeon).", "r²SCAN+SOC single point with band energies (8 atoms, 120 k-points, with a search for the band edges over many further k-points): 26 s on 16 vCPUs (Intel Xeon).", "HSE06+SOC single point with band energies (8 atoms, 72 k-points, bands at 3 k-points): 1.7 min on 32 vCPUs (AMD EPYC).", "r²SCAN single point (8 atoms, 36 k-points): 10 s on 4 vCPUs (Intel Xeon).", "r²SCAN single point (8 atoms, 336 k-points): 11 s on 16 vCPUs (Intel Xeon).", "r²SCAN single point with band energies (8 atoms, 196 k-points, bands at 270 k-points): 18 s on 16 vCPUs (Intel Xeon).", "Together these used 92 vCPU-minutes."]}}